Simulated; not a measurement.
{"formula": "Ca2Pd5Zn5", "space_group": "Pmmm", "property": "plasma frequency and Fermi velocity", "method": {"name": "r²SCAN", "program": "The DFT code and BoltzTraP2 26.3.1", "known_error": "In our tests on 28 metals, its plasma frequencies missed the measured ones by 13% in the median and were mostly too high, most of all in the magnets Fe and FeSn, at 1.7 and 2.6 times the measured."}, "notes": ["BoltzTraP2 interpolated the bands from 1143 irreducible k-points. The sums over the Fermi surface are at 300 K, without spin–orbit coupling. The plasma frequency is Drude's, unscreened. All electrons are taken to have one mean free path λ, which isn't calculated. Correlations that make electrons heavier are left out."], "values": {"plasma_frequency_eV": 4.8, "rms_fermi_velocity_1e5_m_per_s": 7.23, "resistivity_times_mean_free_path_1e-16_ohm_m2": 16.6, "lowest_plasma_frequency_eV": 3.45, "highest_plasma_frequency_eV": 6.5, "resistivity_times_mean_free_path_along_best_axis_1e-16_ohm_m2": 10.3, "resistivity_times_mean_free_path_along_worst_axis_1e-16_ohm_m2": 25.9}, "structure": {"cell": {"a": 4.242, "b": 5.274, "c": 9.299}, "sites": [["Ca", "1a", 0, 0, 0], ["Ca", "1g", 0, 0.5, 0.5], ["Pd", "1d", 0.5, 0, 0.5], ["Pd", "2q", 0, 0, 0.3163], ["Pd", "2r", 0, 0.5, 0.1655], ["Zn", "1f", 0.5, 0.5, 0], ["Zn", "4v", 0.5, 0.2505, 0.2534]], "relaxed_in": "r²SCAN", "starting_structure": "a calculated one from the Alexandria database"}, "ground_state": {"method": "r²SCAN", "program": "dft", "energy_above_hull_meV_per_atom": 5, "magnetic_order": "none"}, "notes_on_the_results": {"notes": ["The plasma frequency is 6.50 eV along a, 3.87 along c and 3.45 along b, with a root mean square of 4.80. On their own k-mesh, these sums have 0.29 states per eV and atom at the Fermi level.", "The resistivity times λ is 10.3 × 10⁻¹⁶ Ω m² along a, 22.1 along c and 25.9 along b, with a harmonic mean of 16.6."]}, "run_times": {"this_property": ["r²SCAN single point with band energies, 7 runs (12 atoms, 210 k-points): from 13 s (bands at 75 k-points) to 38 s (bands at 1,143 k-points) on 16 vCPUs (AMD EPYC), summing to 2.8 min.", "BoltzTraP2, band interpolation and Boltzmann transport, 4 runs (12 atoms, 7 bands): from 8 s (75 irreducible k-points) to 14 s (1,143 irreducible k-points) on 4 vCPUs (Intel Xeon), summing to 38 s.", "Together these used 47 vCPU-minutes."]}}